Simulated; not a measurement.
{"formula": "Ba3BiSb2O9", "space_group": "P-3m1", "property": "Mössbauer parameters", "of": {"nucleus": "121Sb"}, "method": {"name": "r²SCAN", "program": "dft", "known_error": "In our tests its isomer shifts missed 16 measured ones by 0.5 mm/s on average, and its quadrupole couplings missed 83 measured ones of various elements, three of them Sb's, by 10% in the median."}, "notes": ["The parameters are for atoms at rest. Velocities are for the γ ray of 37.13 keV. The coupling is eQVzz, for the ground level's tabulated quadrupole moment Q of −543 mb (Stone, IAEA, INDC(NDS)-0833, 2021).", "The isomer shift is against InSb, from the density at the nucleus by a straight line that is fitted to the measured shifts of 16 sites. In our tests that line put InSb itself at +0.47 mm/s, and not at zero. How well it ranks similar crystals hasn't been tested.", "Spin–orbit coupling is left out, which can move the gradients at and beside Bi and Sb. In our tests it moved some heavy elements' by next to nothing, and Bi's in Bi₂Se₃ by over half."], "caution": "The crystal's structure or ground state is in some doubt; see the notes after the results.", "values": {"sites": {"Sb": {"isomer_shift_mm_per_s": 2.56, "quadrupole_coupling_mm_per_s": 1.63, "Vzz_1e21_V_per_m2": -3.72, "asymmetry": 0, "Vzz_axis": "along c"}}}, "structure": {"cell": {"a": 6.041, "c": 7.416}, "sites": [["Ba", "1a", 0, 0, 0], ["Ba", "2d", "1/3", "2/3", 0.3259], ["Bi", "1b", 0, 0, 0.5], ["Sb", "2d", "1/3", "2/3", 0.8378], ["O", "3e", 0.5, 0, 0], ["O", "6i", 0.1762, 0.8238, 0.6846]], "relaxed_in": "r²SCAN", "starting_structure": "a calculated one from the Alexandria database"}, "ground_state": {"method": "r²SCAN", "program": "dft", "energy_above_hull_meV_per_atom": 66, "magnetic_order": "none"}, "notes_on_the_results": {"notes": ["By Löwdin's projections, Sb's valence shell holds 1.18 s and 1.79 p electrons, of which the p orbital along the axis of Vzz holds 0.62 electrons, and the two across it 0.59 each on average. These counts move charge from anions to cations, so they compare only between sites with like neighbours, and to about 0.03 electron. In our tests an imbalance of under 0.2 electron followed the gradient poorly. In a few test crystals an s electron was worth about −19 mm/s of shift, and a p electron +1.", "The remaining notes are on the crystal's structure and ground state.", "The ground state's Fermi level lies about 1.7 eV above a gap of about 0.4 eV, with 1 electron between them for every 15 atoms.", "By the formula's charges, its Sb has a partly filled s shell, so in the real crystal those ions may split into two valences and open a gap. In our tests BaBiO₃, SrBiO₃ and BiO₂ were metals with one Bi site, but had gaps in lower forms with two."]}, "run_times": {"this_property": ["r²SCAN single point with electric field gradients, 2 runs (15 atoms): 9 s (448 k-points) and 16 s (972 k-points) on 16 vCPUs (Intel Xeon).", "r²SCAN single point (15 atoms, 448 k-points): 13 s on 16 vCPUs (Intel Xeon).", "Together these used 10 vCPU-minutes."]}}